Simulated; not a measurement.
{"formula": "TlF", "space_group": "P4/nmm", "property": "electric field gradients and quadrupole couplings", "method": {"name": "r²SCAN+rVV10", "program": "dft", "known_error": "In our tests on 74 crystals, 83 quadrupole couplings of various elements lay typically 10% from the measured ones, and within 25% four times in five, though small ones can be far off."}, "notes": ["The gradients are for atoms at rest. Vzz is the tensor's principal value of largest size.", "Spin–orbit coupling is left out, which can move the gradients at and beside Tl. In our tests it moved some heavy elements' by next to nothing, and Bi's in Bi₂Se₃ by over half.", "We haven't compared a gradient at Tl with measurement, so the known error doesn't cover it.", "The remaining notes are on the crystal's structure and ground state.", "Without spin–orbit coupling, the gap in r²SCAN+rVV10 of a halide of Tl or Pb is typically about 10% too narrow.", "With spin–orbit coupling a gap in r²SCAN+rVV10 is usually too narrow, so it needn't be nearer the real one than the gap without."], "structure": {"origin_choice": 2, "cell": {"a": 3.643, "c": 6.131}, "sites": [["Tl", "2c", 0.25, 0.25, 0.2395], ["F", "2c", 0.25, 0.25, 0.6343]], "relaxed_in": "r²SCAN+rVV10", "starting_structure": "a calculated one from the Materials Project"}, "values": {"sites": {"Tl": {"Vzz_1e21_V_per_m2": -14.9, "asymmetry": 0.0}, "F": {"Vzz_1e21_V_per_m2": 0.75, "asymmetry": 0.0, "Vzz_axis": "along c (towards a neighbouring Tl)"}}}, "ground_state": {"method": "r²SCAN+rVV10", "program": "dft", "energy_above_hull_meV_per_atom": 0, "magnetic_order": "none"}, "notes_on_the_results": {"notes": ["By Löwdin's projections, F's p orbital along the axis of Vzz holds 1.86 electrons, and the two across it 1.87 each on average. These counts move charge from anions to cations, so they compare only between sites with like neighbours, and to about 0.03 electron. In our tests an imbalance of under 0.2 electron followed the gradient poorly."]}, "run_times": {"this_property": ["r²SCAN+rVV10 single point with electric field gradients (4 atoms, 486 k-points): 6 s on 4 vCPUs (AMD EPYC).", "r²SCAN+rVV10 single point (4 atoms, 486 k-points): 5 s on 4 vCPUs (AMD EPYC).", "Together these used 44 vCPU-seconds."]}}